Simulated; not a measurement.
{"series": "Ions by the loss of chd from Ru(chd)(CO)ₙ, in the gas", "what_changes": "the number of CO ligands, n", "about": "These values are gathered from the members' own records, and the series may have further members that aren't given here. A pair of members is compared in the methods that have both. The methods disagree on it if two put it in opposite orders, each by more than any stated margin, and it's otherwise too close to tell if one is within that margin. Signs are counted likewise. A percentage is null where the mean size is within the margin. Agreement between methods doesn't show that they're right.", "quantities": [{"quantity": "the threshold at 0 K of dissociative ionisation, in eV", "methods_and_checks": ["A threshold is the least energy that an electron has to bring for the parts at rest, with no barrier or resonance calculated, and a negative one means that the step gives out energy. Single points in PySCF, in a triple-zeta basis with diffuse functions (quadruple zeta for CCSD(T)), on ωB97X-D3(BJ) structures, with a shared spin–orbit shift and, unless the value is vertical, zero-point energy. A member may never have been made. Each ion has the lowest form that any start reached. Other isomers weren't searched for, and may lie lower. The check that follows covers only the members that are marked as within it. On 16 measured thresholds of dissociative ionisation (of halomethanes, three hydrides and three carbonyls), ωB97M-V is off by a mean of 0.25 eV (2.1%), which passes the limit of 3% that was set beforehand, as do its trends."], "members": [{"member": "e⁻ + Ru(chd) → Ru⁺ + chd + 2 e⁻", "note": "ωB97M-V is 0.59 eV from CCSD(T) for this value, so the main value is unsure. CCSD(T) is unsure, since its triples move it by 0.94 eV for this value. Its own record has more doubts.", "ωB97M-V": 9.14, "PBE0-D3(BJ)": 9.56, "r²SCAN-D4": 9.96, "B2GP-PLYP-D3(BJ)": 9.78, "CCSD(T)": 9.73}, {"member": "e⁻ + Ru(chd)(CO) → Ru(CO)⁺ + chd + 2 e⁻", "note": "ωB97M-V lies 0.32 eV outside the other functionals' range for this value, so the main value is unsure. In smaller compounds of transition metals where it did so, CCSD(T) usually lay towards the others.", "ωB97M-V": 9.87, "PBE0-D3(BJ)": 10.18, "r²SCAN-D4": 10.51, "B2GP-PLYP-D3(BJ)": 10.65}, {"member": "e⁻ + Ru(chd)(CO)2 → Ru(CO)2⁺ + chd + 2 e⁻", "ωB97M-V": 9.9, "PBE0-D3(BJ)": 10.19, "r²SCAN-D4": 10.42, "B2GP-PLYP-D3(BJ)": 10.73}, {"member": "e⁻ + Ru(chd)(CO)3 → Ru(CO)3⁺ + chd + 2 e⁻", "ωB97M-V": 9.94, "PBE0-D3(BJ)": 10.24, "r²SCAN-D4": 10.47, "B2GP-PLYP-D3(BJ)": 10.8}], "agreement": {"margin": 0.05, "all methods": {"on_each_member's_sign": {"agree": 4, "disagree": 0}, "on_each_pair's_order": {"agree": 3, "disagree": 1, "too_close_to_tell": 2}}, "PBE0-D3(BJ) against ωB97M-V": {"on_each_member's_sign": {"agree": 4, "disagree": 0}, "on_each_pair's_order": {"agree": 4, "disagree": 0, "too_close_to_tell": 2}, "mean_difference": 0.33, "mean_absolute_difference_as_percent_of_the_mean_size": 3.4, "mean_absolute_difference_in_changes_between_members_as_percent_of_their_mean_size": 16.5}, "r²SCAN-D4 against ωB97M-V": {"on_each_member's_sign": {"agree": 4, "disagree": 0}, "on_each_pair's_order": {"agree": 3, "disagree": 0, "too_close_to_tell": 3}, "mean_difference": 0.628, "mean_absolute_difference_as_percent_of_the_mean_size": 6.5, "mean_absolute_difference_in_changes_between_members_as_percent_of_their_mean_size": 41.6}, "B2GP-PLYP-D3(BJ) against ωB97M-V": {"on_each_member's_sign": {"agree": 4, "disagree": 0}, "on_each_pair's_order": {"agree": 4, "disagree": 0, "too_close_to_tell": 2}, "mean_difference": 0.778, "mean_absolute_difference_as_percent_of_the_mean_size": 8.0, "mean_absolute_difference_in_changes_between_members_as_percent_of_their_mean_size": 29.2}}}, {"quantity": "the threshold at 0 K of dissociative attachment, with the electron on what remains, in eV", "methods_and_checks": ["A threshold is the least energy that an electron has to bring for the parts at rest, with no barrier or resonance calculated, and a negative one means that the step gives out energy. Single points in PySCF, in a triple-zeta basis with diffuse functions (quadruple zeta for CCSD(T)), on ωB97X-D3(BJ) structures, with a shared spin–orbit shift and, unless the value is vertical, zero-point energy. A member may never have been made. Each ion has the lowest form that any start reached. Other isomers weren't searched for, and may lie lower. Thresholds of attachment aren't checked against measurements."], "members": [{"member": "e⁻ + Ru(chd) → Ru⁻ + chd", "note": "CCSD(T) is unsure, since its triples move it by 0.63 eV for this value. One determinant may give only part of the spin–orbit lowering of the free Ru⁻, so thresholds that produce it may be too high.", "ωB97M-V": 1.32, "PBE0-D3(BJ)": 1.47, "r²SCAN-D4": 1.61, "B2GP-PLYP-D3(BJ)": 1.76, "CCSD(T)": 1.49}, {"member": "e⁻ + Ru(chd)(CO) → Ru(CO)⁻ + chd", "note": "In the reference determinant of B2GP-PLYP-D3(BJ), Ru(CO)⁻ is a mixture of spins (⟨S²⟩ is 1.43, against 0.75 for a pure doublet), which makes B2GP-PLYP-D3(BJ) less sure.", "ωB97M-V": 1.55, "PBE0-D3(BJ)": 1.56, "r²SCAN-D4": 1.52, "B2GP-PLYP-D3(BJ)": 1.9}, {"member": "e⁻ + Ru(chd)(CO)2 → Ru(CO)2⁻ + chd", "ωB97M-V": 1.52, "PBE0-D3(BJ)": 1.37, "r²SCAN-D4": 1.32, "B2GP-PLYP-D3(BJ)": 1.54}, {"member": "e⁻ + Ru(chd)(CO)3 → Ru(CO)3⁻ + chd", "ωB97M-V": 1.2, "PBE0-D3(BJ)": 0.96, "r²SCAN-D4": 0.78, "B2GP-PLYP-D3(BJ)": 1.01}], "agreement": {"margin": 0.05, "all methods": {"on_each_member's_sign": {"agree": 4, "disagree": 0}, "on_each_pair's_order": {"agree": 3, "disagree": 2, "too_close_to_tell": 1}}, "PBE0-D3(BJ) against ωB97M-V": {"on_each_member's_sign": {"agree": 4, "disagree": 0}, "on_each_pair's_order": {"agree": 4, "disagree": 1, "too_close_to_tell": 1}, "mean_difference": -0.0575, "mean_absolute_difference_as_percent_of_the_mean_size": 9.8, "mean_absolute_difference_in_changes_between_members_as_percent_of_their_mean_size": 106.4}, "r²SCAN-D4 against ωB97M-V": {"on_each_member's_sign": {"agree": 4, "disagree": 0}, "on_each_pair's_order": {"agree": 3, "disagree": 2, "too_close_to_tell": 1}, "mean_difference": -0.09, "mean_absolute_difference_as_percent_of_the_mean_size": 16.8, "mean_absolute_difference_in_changes_between_members_as_percent_of_their_mean_size": 184.0}, "B2GP-PLYP-D3(BJ) against ωB97M-V": {"on_each_member's_sign": {"agree": 4, "disagree": 0}, "on_each_pair's_order": {"agree": 4, "disagree": 1, "too_close_to_tell": 1}, "mean_difference": 0.155, "mean_absolute_difference_as_percent_of_the_mean_size": 17.9, "mean_absolute_difference_in_changes_between_members_as_percent_of_their_mean_size": 177.6}}}]}